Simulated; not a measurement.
{"material": "TiN(001) on BP(110) (zinc blende structure)", "family": "metal films on ceramics with which they would react", "design": {"metal": "TiN(001)", "substrate": "BP(110)"}, "interface": "TiN(001) on BP(110) (zinc blende structure)", "metal_structure": "rock salt", "model": "A clean film on a clean face, at 0 K. It is strained to a common cell with at least six of its atoms to a layer, and never to a smaller one or a multiple of that, even where the two lattices match, so it usually meets the face at many different sites. The work of adhesion is the work to part them, or twice the metal's surface energy if that is less. The contact angle follows from it by the Young–Dupré equation.", "method": "r²SCAN+rVV10 with PAW at 450 eV, in the DFT code. The learned potential PET-MAD searched for the face's reconstruction and the film's placing, and DFT relaxed the lowest that it found, with the ceramic's lower half held and the film's outer layers rigid. There is no dipole correction. Each material's crystal and surface energy, and an insulator's band edges, were calculated once beforehand, and aren't among this design's timed runs.", "check_against_measurements": {"summary": "This method failed its check. On 45 pairs that would react, changes in the work of adhesion were 1.3 J/m² from those of liquid drops, mostly read at second hand, where 0.45 was allowed and predicting none gives 0.94. Under half of the large changes had the right sign. The drops' works were divided by 0.78, for temperature. A real drop lies on the products of its reaction, while this film lies on the unreacted crystal. The angle was not scored, and the height and any barrier are unchecked.", "properties": {}}, "warnings": ["The film is perfectly ordered, and none of its elements is let gather at a face. Its contact angle is only formal."], "work_of_adhesion_J_per_m2": 1.29, "work_to_part_J_per_m2": 1.29, "work_to_part_before_sides_relax_J_per_m2": 3.25, "work_to_part_by_PET_MAD_J_per_m2": 0.57, "given_back_as_sides_relax_J_per_m2": {"film": 1.19, "ceramic": 0.78}, "contact_angle_degrees": 106, "metal_surface_energy_J_per_m2": 1.78, "ceramic_surface_energy_mean_of_both_faces_J_per_m2": 2.31, "first_layer_above_highest_ceramic_atom_angstrom": 2.38, "first_layer_to_nearest_ceramic_atom": {"N–B": {"least_angstrom": 2.82, "mean_angstrom": 3.06, "film_atoms": 10, "film_atoms_near_the_least": 7, "near_means_within_angstrom": 0.35}, "N–P": {"least_angstrom": 2.72, "mean_angstrom": 3.02, "film_atoms": 10, "film_atoms_near_the_least": 5, "near_means_within_angstrom": 0.35}, "Ti–B": {"least_angstrom": 2.34, "mean_angstrom": 2.83, "film_atoms": 10, "film_atoms_near_the_least": 5, "near_means_within_angstrom": 0.35}, "Ti–P": {"least_angstrom": 2.47, "mean_angstrom": 2.79, "film_atoms": 10, "film_atoms_near_the_least": 7, "near_means_within_angstrom": 0.35}}, "in_the_top_angstrom_of_a_cell_of_the_bare_face": "1 P and 1 B", "area_angstrom2": 87.1, "film_principal_strains": [0.0171, -0.041], "angle_as_laid_between_film_shortest_in_plane_bond_and_face_shortest_repeat_degrees": 19.5, "k_mesh": [4, 2, 1], "electron_barrier_with_HSE06_edges_eV": 1.29, "ceramic_HSE06_gap_on_its_mesh_eV": 1.99, "barrier_range_over_the_middle_atoms_eV": 0.32, "barrier_definition": "The bulk's HSE06 conduction edge, lined up on the electrostatic potential at the slab's middle atoms, less the slab's r²SCAN+rVV10 Fermi level. The range is the span of those atoms' line-ups. That span is between single sites of a thin, relaxed slab, and isn't the mean's error. In 173 test designs the innermost atoms alone moved the mean by at most about 0.25 eV.", "bulk_HSE06_and_r2SCAN_edges_seconds_on_16_CPUs": 7, "structure_relaxed_by_PET_MAD": {"cell_angstrom": [[6.406, 0.0, 0.0], [0.0, 13.59, 0.0], [0.0, 0.0, 28.249]], "elements": ["B", "B", "B", "B", "B", "B", "P", "P", "P", "P", "P", "P", "B", "B", "B", "B", "B", "B", "P", "P", "P", "P", "P", "P", "B", "B", "B", "B", "B", "B", "P", "P", "P", "P", "P", "P", "B", "B", "B", "B", "B", "B", "P", "P", "P", "P", "P", "P", "B", "B", "B", "B", "B", "B", "P", "P", "P", "P", "P", "P", "B", "B", "B", "B", "B", "B", "P", "P", "P", "P", "P", "P", "Ti", "Ti", "Ti", "Ti", "Ti", "Ti", "Ti", "Ti", "Ti", "Ti", "N", "N", "N", "N", "N", "N", "N", "N", "N", "N", "Ti", "Ti", "Ti", "Ti", "Ti", "Ti", "Ti", "Ti", "Ti", "Ti", "N", "N", "N", "N", "N", "N", "N", "N", "N", "N", "Ti", "Ti", "Ti", "Ti", "Ti", "Ti", "Ti", "Ti", "Ti", "Ti", "N", "N", "N", "N", "N", "N", "N", "N", "N", "N", "Ti", "Ti", "Ti", "Ti", "Ti", "Ti", "Ti", "Ti", "Ti", "Ti", "N", "N", "N", "N", "N", "N", "N", "N", "N", "N"], "positions_angstrom": [[1.602, 2.015, 5.973], [1.602, 6.545, 5.973], [1.602, 11.075, 5.973], [4.805, 2.015, 5.973], [4.805, 6.545, 5.973], [4.805, 11.075, 5.973], [0.0, 1.071, 5.5], [0.0, 5.601, 5.5], [0.0, 10.131, 5.5], [3.204, 1.071, 5.5], [3.204, 5.601, 5.5], [3.204, 10.131, 5.5], [0.0, 13.589, 7.23], [0.0, 4.529, 7.23], [0.0, 9.059, 7.23], [3.203, 13.589, 7.23], [3.203, 4.529, 7.23], [3.203, 9.059, 7.23], [1.602, 3.426, 7.231], [1.602, 7.956, 7.231], [1.602, 12.486, 7.231], [4.805, 3.426, 7.231], [4.805, 7.956, 7.231], [4.805, 12.486, 7.231], [1.602, 2.265, 8.842], [1.602, 6.795, 8.842], [1.602, 11.325, 8.842], [4.805, 2.265, 8.842], [4.805, 6.795, 8.842], [4.805, 11.325, 8.842], [0.0, 1.132, 8.842], [0.0, 5.662, 8.842], [0.0, 10.192, 8.842], [3.203, 1.132, 8.842], [3.203, 5.662, 8.842], [3.203, 10.192, 8.842], [-0.004, 0.011, 10.469], [0.001, 4.518, 10.439], [0.004, 9.051, 10.424], [3.196, 0.017, 10.448], [3.203, 4.515, 10.439], [3.21, 9.05, 10.431], [1.59, 3.382, 10.455], [1.608, 7.922, 10.454], [1.603, 12.469, 10.453], [4.801, 3.374, 10.472], [4.814, 7.919, 10.439], [4.8, 12.481, 10.439], [1.55, 2.239, 12.056], [1.632, 6.782, 12.075], [1.612, 11.323, 12.05], [4.778, 2.224, 12.102], [4.844, 6.78, 12.04], [4.794, 11.334, 12.015], [6.372, 1.092, 12.156], [6.44, 5.669, 12.067], [6.411, 10.256, 12.006], [3.149, 1.135, 12.102], [3.229, 5.689, 12.055], [3.228, 10.225, 12.038], [-0.068, 13.538, 13.744], [0.032, 4.311, 13.386], [0.067, 8.913, 13.293], [3.094, 13.428, 13.501], [3.216, 4.35, 13.363], [3.315, 8.887, 13.36], [1.639, 3.347, 13.75], [1.688, 7.995, 13.717], [1.504, 12.362, 13.732], [4.805, 3.383, 13.76], [4.93, 7.893, 13.714], [4.72, 12.452, 13.647], [4.65, 9.852, 16.454], [2.064, 8.408, 16.359], [5.887, 7.096, 16.388], [3.357, 12.56, 15.837], [7.27, 11.208, 16.387], [4.667, 16.609, 16.375], [2.091, 15.274, 16.327], [5.935, 13.906, 16.244], [3.366, 19.321, 16.508], [7.224, 17.97, 16.442], [3.972, 7.778, 16.443], [1.432, 6.389, 16.404], [5.29, 18.668, 16.367], [2.747, 10.504, 16.342], [6.564, 9.158, 16.371], [4.033, 14.577, 16.309], [1.493, 13.244, 16.427], [5.305, 11.87, 16.403], [2.752, 17.305, 16.438], [6.574, 15.93, 16.398], [6.583, 9.154, 18.501], [3.998, 7.798, 18.53], [1.431, 6.43, 18.525], [5.28, 11.893, 18.493], [2.735, 10.53, 18.505], [6.574, 15.908, 18.515], [4.022, 14.552, 18.492], [1.479, 13.221, 18.488], [5.303, 18.648, 18.521], [2.74, 17.267, 18.53], [4.653, 9.839, 18.472], [2.083, 8.47, 18.475], [5.925, 7.11, 18.477], [3.381, 12.543, 18.497], [7.224, 11.196, 18.461], [4.665, 16.604, 18.49], [2.105, 15.246, 18.447], [5.944, 13.893, 18.45], [3.369, 19.33, 18.502], [7.221, 17.964, 18.489], [4.658, 9.822, 20.637], [2.096, 8.463, 20.637], [5.939, 7.104, 20.637], [3.377, 12.54, 20.637], [7.221, 11.181, 20.637], [4.658, 16.617, 20.637], [2.096, 15.258, 20.637], [5.939, 13.899, 20.637], [3.377, 19.335, 20.637], [7.221, 17.976, 20.637], [4.017, 7.784, 20.637], [1.455, 6.425, 20.637], [5.299, 18.656, 20.637], [2.736, 10.502, 20.637], [6.58, 9.143, 20.637], [4.017, 14.579, 20.637], [1.455, 13.22, 20.637], [5.299, 11.861, 20.637], [2.736, 17.297, 20.637], [6.58, 15.938, 20.637], [6.58, 9.143, 22.75], [4.017, 7.784, 22.75], [1.455, 6.425, 22.75], [5.299, 11.861, 22.75], [2.736, 10.502, 22.75], [6.58, 15.938, 22.75], [4.017, 14.579, 22.75], [1.455, 13.22, 22.75], [5.299, 18.656, 22.75], [2.736, 17.297, 22.75], [4.658, 9.822, 22.75], [2.096, 8.463, 22.75], [5.939, 7.104, 22.75], [3.377, 12.54, 22.75], [7.221, 11.181, 22.75], [4.658, 16.617, 22.75], [2.096, 15.258, 22.75], [5.939, 13.899, 22.75], [3.377, 19.335, 22.75], [7.221, 17.976, 22.75]]}, "structure_relaxed_by_DFT": {"cell_angstrom": [[6.406, 0.0, 0.0], [0.0, 13.59, 0.0], [0.0, 0.0, 28.249]], "elements": ["B", "B", "B", "B", "B", "B", "P", "P", "P", "P", "P", "P", "B", "B", "B", "B", "B", "B", "P", "P", "P", "P", "P", "P", "B", "B", "B", "B", "B", "B", "P", "P", "P", "P", "P", "P", "B", "B", "B", "B", "B", "B", "P", "P", "P", "P", "P", "P", "B", "B", "B", "B", "B", "B", "P", "P", "P", "P", "P", "P", "B", "B", "B", "B", "B", "B", "P", "P", "P", "P", "P", "P", "Ti", "Ti", "Ti", "Ti", "Ti", "Ti", "Ti", "Ti", "Ti", "Ti", "N", "N", "N", "N", "N", "N", "N", "N", "N", "N", "Ti", "Ti", "Ti", "Ti", "Ti", "Ti", "Ti", "Ti", "Ti", "Ti", "N", "N", "N", "N", "N", "N", "N", "N", "N", "N", "Ti", "Ti", "Ti", "Ti", "Ti", "Ti", "Ti", "Ti", "Ti", "Ti", "N", "N", "N", "N", "N", "N", "N", "N", "N", "N", "Ti", "Ti", "Ti", "Ti", "Ti", "Ti", "Ti", "Ti", "Ti", "Ti", "N", "N", "N", "N", "N", "N", "N", "N", "N", "N"], "positions_angstrom": [[1.602, 2.015, 5.973], [1.602, 6.545, 5.973], [1.602, 11.075, 5.973], [4.805, 2.015, 5.973], [4.805, 6.545, 5.973], [4.805, 11.075, 5.973], [0.0, 1.071, 5.5], [0.0, 5.601, 5.5], [0.0, 10.131, 5.5], [3.204, 1.071, 5.5], [3.204, 5.601, 5.5], [3.204, 10.131, 5.5], [0.0, 13.589, 7.23], [0.0, 4.529, 7.23], [0.0, 9.059, 7.23], [3.203, 13.589, 7.23], [3.203, 4.529, 7.23], [3.203, 9.059, 7.23], [1.602, 3.426, 7.231], [1.602, 7.956, 7.231], [1.602, 12.486, 7.231], [4.805, 3.426, 7.231], [4.805, 7.956, 7.231], [4.805, 12.486, 7.231], [1.602, 2.265, 8.842], [1.602, 6.795, 8.842], [1.602, 11.325, 8.842], [4.805, 2.265, 8.842], [4.805, 6.795, 8.842], [4.805, 11.325, 8.842], [0.0, 1.132, 8.842], [0.0, 5.662, 8.842], [0.0, 10.192, 8.842], [3.203, 1.132, 8.842], [3.203, 5.662, 8.842], [3.203, 10.192, 8.842], [-0.003, 0.018, 10.467], [0.002, 4.518, 10.429], [0.002, 9.054, 10.432], [3.194, 0.025, 10.454], [3.208, 4.532, 10.447], [3.223, 9.068, 10.472], [1.595, 3.409, 10.428], [1.619, 7.935, 10.448], [1.611, 12.471, 10.449], [4.796, 3.388, 10.461], [4.819, 7.921, 10.443], [4.795, 12.488, 10.441], [1.551, 2.276, 12.0], [1.651, 6.757, 12.018], [1.631, 11.317, 12.036], [4.761, 2.26, 12.085], [4.869, 6.74, 12.001], [4.778, 11.377, 12.046], [6.373, 1.146, 12.105], [6.463, 5.632, 12.053], [6.411, 10.289, 12.006], [3.128, 1.158, 12.084], [3.243, 5.658, 12.068], [3.245, 10.196, 12.114], [-0.04, 13.606, 13.68], [0.041, 4.382, 13.511], [0.11, 8.886, 13.231], [2.99, 13.63, 13.64], [3.217, 4.614, 13.67], [3.382, 8.992, 13.644], [1.701, 3.388, 13.649], [1.743, 7.97, 13.564], [1.479, 12.368, 13.662], [4.78, 3.445, 13.687], [4.973, 7.854, 13.626], [4.664, 12.612, 13.589], [4.611, 9.742, 16.061], [2.114, 8.386, 15.974], [5.911, 7.011, 16.01], [3.371, 12.529, 15.692], [7.26, 11.142, 16.103], [4.672, 16.509, 16.151], [2.113, 15.165, 15.639], [5.959, 13.842, 15.972], [3.373, 19.207, 15.982], [7.251, 17.868, 15.979], [3.976, 7.657, 16.203], [1.448, 6.285, 16.164], [5.285, 18.574, 16.15], [2.731, 10.498, 16.183], [6.574, 9.107, 16.089], [4.039, 14.53, 16.164], [1.484, 13.214, 16.249], [5.325, 11.785, 16.197], [2.768, 17.145, 16.242], [6.609, 15.829, 16.174], [6.588, 9.061, 18.195], [4.008, 7.698, 18.213], [1.464, 6.338, 18.208], [5.291, 11.808, 18.21], [2.744, 10.453, 18.218], [6.607, 15.834, 18.239], [4.008, 14.492, 18.239], [1.473, 13.166, 18.228], [5.315, 18.595, 18.203], [2.74, 17.206, 18.236], [4.659, 9.743, 18.172], [2.091, 8.391, 18.196], [5.943, 7.031, 18.188], [3.383, 12.47, 18.236], [7.222, 11.119, 18.206], [4.678, 16.536, 18.244], [2.109, 15.181, 18.262], [5.947, 13.828, 18.22], [3.38, 19.24, 18.204], [7.224, 17.895, 18.201], [4.665, 9.75, 20.37], [2.102, 8.391, 20.37], [5.946, 7.032, 20.37], [3.383, 12.468, 20.37], [7.227, 11.109, 20.37], [4.665, 16.545, 20.37], [2.102, 15.186, 20.37], [5.946, 13.827, 20.37], [3.383, 19.263, 20.37], [7.227, 17.904, 20.37], [4.024, 7.712, 20.371], [1.462, 6.353, 20.371], [5.305, 18.584, 20.371], [2.743, 10.43, 20.371], [6.587, 9.071, 20.371], [4.024, 14.507, 20.371], [1.462, 13.148, 20.371], [5.305, 11.789, 20.371], [2.743, 17.225, 20.371], [6.587, 15.866, 20.371], [6.587, 9.071, 22.483], [4.024, 7.712, 22.483], [1.462, 6.353, 22.483], [5.305, 11.789, 22.483], [2.743, 10.43, 22.483], [6.587, 15.866, 22.483], [4.024, 14.507, 22.483], [1.462, 13.148, 22.483], [5.305, 18.584, 22.483], [2.743, 17.225, 22.483], [4.665, 9.75, 22.483], [2.102, 8.391, 22.483], [5.946, 7.032, 22.483], [3.383, 12.468, 22.483], [7.227, 11.109, 22.483], [4.665, 16.545, 22.483], [2.102, 15.186, 22.483], [5.946, 13.827, 22.483], [3.383, 19.263, 22.483], [7.227, 17.904, 22.483]]}, "notes_on_the_results": {"warnings": ["By PET-MAD's energies of known phases, these two would react, by 0.12 eV an atom. This is their contact before any new phase has grown."]}, "run_times": ["search of a film's placings with PET-MAD (152 atoms): 160 s on 16 vCPUs (AMD EPYC).", "r²SCAN+rVV10 relaxation of a slab, 5 runs (72 to 152 atoms): 65 to 647 s each on 16 vCPUs (AMD EPYC, Intel Xeon).", "r²SCAN+rVV10 levels of a slab (152 atoms): 79 s on 16 vCPUs (Intel Xeon)."]}